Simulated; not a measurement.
{"formula": "Sr3Ca4Sn3N2", "space_group": "Cmmm", "property": "optical response and colour of a metal", "method": {"name": "r²SCAN", "program": "dft", "known_error": "In our tests on 21 metals, its reflectance near 633 nm missed the measured one by 4 percentage points in the median, but by 19 to 28 in copper, TiN and AuAl₂, and in an earlier test by 38 in VN."}, "notes": ["The spectrum is that of independent particles, without local fields or spin–orbit coupling. The free electrons' damping isn't calculated, but taken as 0.1 eV. The transitions between bands are smeared by 0.1 eV, and their lifetimes, which would smooth peaks and dips, are left out.", "A reflectance is a flat surface's at normal incidence, and the colour is that of its mirror reflection in daylight. They and ε are means over polarisations. The film is free-standing and has that mean ε, and the sunlight is AM1.5G. The sphere is far smaller than the wavelength, and a value for a range is a mean over photon energy. The dip is the lowest clear local minimum from 390 to 750 nm, and its place is only rough.", "The lowest plasmon is taken as the first energy at which ε₁ rises through zero with an ε₂ under 2, or under 5 if that zero is sharp. The strongest peak of energy loss can lie far higher."], "values": {"unscreened_plasma_energy_of_free_electrons_eV": 1.96, "least_unscreened_plasma_energy_over_polarisations_eV": 0.52, "polarisation_of_plasmon_and_onset": "along a", "lowest_plasmon_eV": 7.44, "interband_onset_eV": null, "reflectance_percent": {"450 nm": 36, "550 nm": 37, "633 nm": 37, "650 nm": 37}, "permittivity_at_633_nm": {"ε1": 7.0, "ε2": 10}, "dip_in_reflectance": {"wavelength_nm": 690, "reflectance_percent": 36}, "interband_ε2": {"0.5 eV": 12, "0.75 eV": 4.5, "1 eV": 5.1, "1.25 eV": 9.1, "1.5 eV": 13, "2 eV": 10, "3 eV": 11, "5 eV": 5.6}, "colour_CIELAB": {"L*": 67, "a*": -1, "b*": 1, "C*": 1}, "sunlight_absorbed_by_an_opaque_piece_percent": 62, "daylight_through_a_10_nm_film_percent": 40, "width_of_hyperbolic_range_eV": 0.01, "absorption_of_a_small_sphere_in_water_um2_per_um3": {"400 to 700 nm": 13, "700 to 1350 nm": 4.5}, "mean_interband_ε2_from_800_to_2500_nm": 7.8}, "structure": {"cell": {"a": 5.15, "b": 24.803, "c": 4.95}, "sites": [["Sr", "2a", 0, 0, 0], ["Sr", "4i", 0, 0.3984, 0], ["Ca", "4i", 0, 0.2, 0], ["Ca", "4j", 0, 0.0989, 0.5], ["Sn", "2c", 0.5, 0, 0.5], ["Sn", "4j", 0, 0.2882, 0.5], ["N", "4i", 0, 0.1087, 0]], "relaxed_in": "r²SCAN", "starting_structure": "a calculated one from the Open Quantum Materials Database"}, "ground_state": {"method": "r²SCAN", "program": "dft", "energy_above_hull_meV_per_atom": 27, "magnetic_order": "none"}, "notes_on_the_results": {"notes": ["The free electrons' plasma energy is 1.96 eV (2.6 along a, 0.5 along b and 2.1 along c). The plasmon is given for light polarised along a, where the crystal conducts best. That polarisation's ε₁ first rises through zero at 0.69 eV, but with an ε₂ of 7.7 that is too damped to count as a plasmon. The lowest zero that is sharp, or has little loss, is the plasmon at 7.44 eV. By axis, the lowest plasmons are: 7.44 eV (a zero at 0.69 eV is too damped) along a, none under 8 eV along b and none under 8 eV (a zero at 0.85 eV is too damped) along c.", "Up to 8 eV, the mean ε₂ of the transitions between bands has local peaks of 15 at 0.4 eV, 14 at 1.6 eV and 12 at 3.2 eV. For light polarised along a, the ε₂ of the transitions between bands is already over 1 at 0.3 eV, the lowest energy that is looked at, so no onset is given. A clear window, in which it stays under 1 just above the plasmon, is looked for only where the plasmon lies under 5 eV.", "At 633 nm, by axis, ε is 5.1 + 14i along a, 7.0 + 10i along b and 9.0 + 6.3i along c. Depending on the polarisation, it reflects 43% along a, 36% along b and 31% along c, a contrast of 12 points.", "Between 0.5 and 5 eV, a small sphere of it in water absorbs with its most prominent peak at 0.77 eV, where its cross-section for each volume is 7.4 μm² per μm³ and ε is −2.4 + 4.8i for the polarisation that absorbs most. By 5 eV that cross-section has risen further, to 90. The sphere's plasmon needs ε₁ near −3.5 and a small ε₂.", "From 3.27 eV to 4.47 eV, ε₁ is negative for one polarisation and positive for another, and that is the widest of several such stretches. But to count as hyperbolic it has to be larger in size than ε₂ in both, and no such range is 0.05 eV wide. Within that stretch it comes nearest at 3.71 eV, where ε is −3.4 + 9.2i along a, 1.4 + 12i along b and 4.5 + 12i along c."]}, "run_times": {"this_property": ["r²SCAN single point with independent-particle optics (12 atoms, 243 k-points, 184 bands, k·p interpolation between the k-points): 3.5 min on 4 vCPUs (Intel Xeon)."]}}